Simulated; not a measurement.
{"formula": "U2AsN2", "space_group": "P-3m1", "property": "orbital make-up of the electronic states", "method": {"name": "r²SCAN, with Löwdin's projections of the states", "program": "our DFT code", "known_error": "In our tests on 61 crystals, our DFT code and VASP agreed within 0.05 eV on a centre and 1 point on a share nine times in ten, but another choice of orbitals often changes a share by 10 to 60% of itself, and typically moves a centre by 0.1 eV, or by 0.3 for an early metal's d and 0.7 for a metal's p."}, "notes": ["Our DFT code projects the states on free atoms' orbitals, made orthogonal by Löwdin's method, and our own script averages over energy, so counts and shares are approximate.", "A shell's centre is the mean energy of the middle 80% of its filled states, over all its element's atoms, and its marks are the means around their 10% and 90% points. Its count includes its share of the bonds, so a formally empty shell has one too.", "What a shell has below the lowest energy that is counted, as in the 2s bands of N, O and F, is left out, so its count can be short.", "Energies are from the Fermi level, and states are counted down to −12 eV, or −17 for As 4s. A shell may have gaps between its marks, so its centre is a mean and needn't be a level. Weight in a distant band can pull a mark far out, and the centre too.", "In reality the 5f states of U are much changed by spin–orbit coupling and by correlation, which are left out, so their figures are only a rough guide.", "Densities of states are of both spins, and are converged to about 5%, except beside narrow peaks and in dips. Those at the Fermi level are averaged over about 0.1 eV, so beside a steep edge they take in its tail.", "The rest of the states lies in shells that aren't named, such as most elements' outer s, or in no orbital, as between the atoms. Most metals' empty p shells aren't projected on, so their neighbours' counts and shares take in part of that weight.", "The d shell of U is wide enough to take in part of the neighbours' states, so its weight in the filled states and at the Fermi level can be too high.", "The remaining notes are on the crystal's structure and ground state.", "A partly filled 5f shell has several states in r²SCAN, and a calculation can end in one that is up to 0.1 eV per atom above the lowest, with another gap and another ranking of the magnetic orders. In our tests, r²SCAN's volumes for metals with moments on uranium ran from 4% too small to 7% too large. In our tests against measurement, r²SCAN bound U₂N₃ too strongly, by 0.12 to 0.15 eV per atom, though it had UN's formation energy right.", "DFT can miss strong correlation in the 5f bands of uranium, so the real states at the Fermi level may be quite different.", "r²SCAN can give a metal moments that are too large, or that the real one lacks, and can choose the wrong order."], "caution": "The crystal's structure or ground state is in some doubt; see the notes after the results.", "values": {"filled_shells": {"U 6d": {"electrons_per_atom": 2.0, "centre_eV": -3.91, "lower_mark_eV": -7.3, "upper_mark_eV": -1.6}, "U 5f": {"electrons_per_atom": 2.7, "centre_eV": -1.37, "lower_mark_eV": -3.9, "upper_mark_eV": -0.2}, "As 4s": {"electrons_per_atom": 1.4, "centre_eV": -10.38, "lower_mark_eV": -10.7, "upper_mark_eV": -8.9}, "As 4p": {"electrons_per_atom": 3.4, "centre_eV": -2.25, "lower_mark_eV": -4.3, "upper_mark_eV": -1.3}, "N 2p": {"electrons_per_atom": 3.7, "centre_eV": -3.86, "lower_mark_eV": -5.0, "upper_mark_eV": -2.2}}, "states_at_the_fermi_level_per_eV_per_atom": 0.42, "mean_states_per_eV_per_atom_in_ranges_from_the_fermi_level": {"−1.5 to 0 eV": 0.58, "−0.3 to 0 eV": 0.79, "0 to 0.3 eV": 0.67, "0 to 1.5 eV": 1.7}, "shares_at_the_fermi_level_percent": {"U 5f": 90, "U 6d": 5, "As 4p": 2, "N 2p": 2, "the rest": 1}, "states_at_the_fermi_level_per_eV_per_atom_of_its_element": {"U 6d": 0.056, "U 5f": 0.94, "As 4s": 0.001, "As 4p": 0.043, "N 2p": 0.019}}, "structure": {"cell": {"a": 3.84, "c": 6.803}, "sites": [["U", "2d", "1/3", "2/3", 0.2915], ["As", "1a", 0, 0, 0], ["N", "2d", "1/3", "2/3", 0.6265]], "relaxed_in": "r²SCAN", "starting_structure": "a calculated one from the Materials Project"}, "ground_state": {"method": "r²SCAN", "program": "our DFT code", "energy_above_hull_meV_per_atom": 0, "magnetic_order": "ferromagnetic"}, "notes_on_the_results": {"notes": ["Within 1.5 eV of the Fermi level the density of states, per eV and atom and averaged over about 0.1 eV, is highest (2.70) at the upper end of that range. Within 1.5 eV of the Fermi level it is lowest (0.26) at −1.05 eV.", "The remaining notes are on the crystal's structure and ground state.", "Learned potentials relaxed some other structures of this formula and put them higher, and DFT didn't calculate them, so one may still be lower.", "The ground state's moments on uranium are the spins alone, without the orbital moments that spin–orbit coupling brings. The real moments on uranium, and their order, may be quite different, and in many such metals they vanish."]}, "run_times": {"this_property": ["Our DFT code, r²SCAN single point with density of states (5 atoms, 605 k-points, 4,000-point k-mesh for the density of states, spin-polarised): 22 s on 16 vCPUs (AMD EPYC)."]}}